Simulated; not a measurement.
{"formula": "CoPtRuO6", "space_group": "P-31c", "property": "phonon spectrum", "method": {"name": "harmonic phonons by finite displacements in r²SCAN+U", "program": "The DFT code for the forces and phonopy 4.13 for the interpolation, with our own scripts for the force constants and sums", "known_error": "In our tests on crystals that r²SCAN makes magnetic metals, the highest optical frequency at Γ, without any longitudinal shift, was typically 4% from the measured one and at worst 19% (12 crystals), but it gave a stable ferromagnet (hcp Co) a large imaginary mode in two programs."}, "notes": ["The force constants are from frozen waves at 4 distinct wavevectors, on a superlattice that is at least 10 Å across.", "The electrons are smeared by 0.15 eV, which weakens any anomaly that comes from the Fermi surface.", "The sums over the modes are given whether or not the crystal survives to each temperature, and leave out anharmonicity, thermal expansion, the electrons' part and the spins' part.", "The forces are those of its calculated ferrimagnetic order at 0 K.", "The k-points can move a metal's low modes far: in our tests a denser mesh raised one by half in one metal, and made a large imaginary one real in another.", "An instability that the Fermi surface causes between the calculated wavevectors could be missed, as could a weak one to a uniform strain.", "The Debye temperature is that of a Debye spectrum with the same mean frequency, and can lie far from the usual one, which rests on the sound waves.", "The dispersion's lines are in the reciprocal axes of the conventional cell, and run from Γ up to the wave that doubles the primitive cell. A point with * is interpolated, which is least sure for the lowest branches, and can make a real mode imaginary.", "The values leave out spin–orbit coupling.", "The remaining notes are on the crystal's structure and ground state.", "The magnetic orders were compared without spin–orbit coupling, which is strong on Ru, and can change which is lowest.", "r²SCAN+U can choose the wrong magnetic order, or give one to a crystal that really has none."], "caution": "Some of these results are doubtful; see the notes after them.", "values": {"has_imaginary_modes": false, "highest_frequency_cm-1": 626, "optical_frequencies_at_gamma_cm-1": [81, 81, 112, 152, 179, 180, 188, 188, 194, 203, 203, 220, 220, 228, 228, 279, 287, 287, 301, 301, 307, 326, 326, 361, 361, 370, 401, 483, 505, 505, 510, 520, 520, 539, 539, 545, 545, 555, 555, 556, 563, 566, 566, 569, 594, 594, 604, 604, 610, 618, 620], "frequencies_at_zone_boundary_cm-1": {"A": [55, 55, 55, 55, 81, 81, 160, 160, 192, 192, 204, 204, 204, 204, 216, 216, 216, 216, 287, 287, 288, 288, 288, 288, 348, 348, 348, 348, 388, 388, 493, 493, 512, 512, 512, 512, 543, 543, 543, 543, 561, 561, 562, 562, 562, 562, 585, 585, 597, 597, 597, 597, 618, 618], "M": [81, 100, 103, 106, 126, 133, 145, 147, 149, 155, 168, 193, 194, 203, 204, 206, 210, 254, 255, 270, 275, 280, 305, 311, 313, 336, 340, 354, 385, 397, 484, 493, 507, 510, 523, 533, 534, 541, 541, 551, 551, 558, 563, 571, 571, 577, 585, 593, 598, 599, 603, 612, 624, 625], "L": [94, 94, 104, 104, 130, 130, 148, 148, 155, 155, 168, 168, 194, 194, 210, 210, 238, 238, 264, 264, 276, 276, 307, 307, 330, 330, 342, 342, 392, 392, 498, 498, 500, 500, 528, 528, 535, 535, 553, 553, 556, 556, 562, 562, 574, 574, 588, 588, 598, 598, 610, 610, 624, 624]}, "dispersion_cm-1": {"(ζ, 0, 0)": {"ζ = 0": [0, 0, 0, 81, 81, 112, 152, 179, 180, 188, 188, 194, 203, 203, 220, 220, 227, 227, 279, 287, 287, 301, 301, 307, 326, 326, 361, 361, 370, 401, 483, 505, 505, 510, 520, 520, 539, 539, 545, 545, 555, 555, 556, 563, 566, 566, 569, 594, 594, 604, 604, 610, 618, 620], "ζ = 1/4*": [44, 66, 90, 101, 102, 105, 152, 163, 174, 179, 181, 186, 190, 200, 202, 209, 235, 245, 260, 276, 278, 291, 306, 311, 330, 333, 341, 349, 390, 394, 496, 506, 506, 509, 513, 526, 534, 537, 543, 549, 554, 557, 560, 563, 569, 573, 580, 592, 598, 602, 604, 611, 618, 620], "ζ = 1/2": [81, 100, 103, 106, 126, 133, 145, 147, 149, 155, 168, 193, 194, 203, 204, 206, 210, 254, 255, 270, 275, 280, 305, 311, 313, 336, 340, 354, 385, 397, 484, 493, 507, 510, 523, 533, 534, 541, 541, 551, 551, 558, 563, 571, 571, 577, 585, 593, 598, 599, 603, 612, 624, 625]}, "(ζ, ζ, 0)": {"ζ = 0": [0, 0, 0, 81, 81, 112, 152, 179, 180, 188, 188, 194, 203, 203, 220, 220, 227, 227, 279, 287, 287, 301, 301, 307, 326, 326, 361, 361, 370, 401, 483, 505, 505, 510, 520, 520, 539, 539, 545, 545, 555, 555, 556, 563, 566, 566, 569, 594, 594, 604, 604, 610, 618, 620], "ζ = 1/3*": [108, 110, 112, 112, 128, 128, 141, 141, 148, 160, 162, 162, 197, 197, 220, 220, 223, 223, 268, 273, 273, 286, 297, 297, 328, 328, 346, 346, 382, 397, 488, 494, 494, 497, 529, 529, 543, 543, 543, 547, 547, 560, 563, 563, 576, 583, 588, 588, 601, 601, 603, 622, 622, 626], "ζ = 1/2": [81, 100, 103, 106, 126, 133, 145, 147, 149, 155, 168, 193, 194, 203, 204, 206, 210, 254, 255, 270, 275, 280, 305, 311, 313, 336, 340, 354, 385, 397, 484, 493, 507, 510, 523, 533, 534, 541, 541, 551, 551, 558, 563, 571, 571, 577, 585, 593, 598, 599, 603, 612, 624, 625]}, "(0, 0, ζ)": {"ζ = 0": [0, 0, 0, 81, 81, 112, 152, 179, 180, 188, 188, 194, 203, 203, 220, 220, 227, 227, 279, 287, 287, 301, 301, 307, 326, 326, 361, 361, 370, 401, 483, 505, 505, 510, 520, 520, 539, 539, 545, 545, 555, 555, 556, 563, 566, 566, 569, 594, 594, 604, 604, 610, 618, 620], "ζ = 1/4*": [29, 29, 44, 74, 74, 105, 154, 169, 187, 192, 192, 193, 206, 206, 215, 215, 225, 225, 280, 286, 286, 295, 295, 299, 335, 335, 357, 357, 377, 397, 486, 503, 507, 507, 518, 518, 540, 540, 545, 545, 557, 557, 559, 565, 565, 565, 568, 594, 594, 602, 602, 603, 617, 620], "ζ = 1/2": [55, 55, 55, 55, 81, 81, 160, 160, 192, 192, 204, 204, 204, 204, 216, 216, 216, 216, 287, 287, 288, 288, 288, 288, 348, 348, 348, 348, 388, 388, 493, 493, 512, 512, 512, 512, 543, 543, 543, 543, 561, 561, 562, 562, 562, 562, 585, 585, 597, 597, 597, 597, 618, 618]}}, "density_of_states": {"bin_width_cm-1": 40, "percent_of_modes": [0, 2, 7, 7, 9, 7, 6, 7, 7, 3, 0, 0, 8, 14, 13, 9]}, "mean_frequency_cm-1": 373, "mean_frequency_by_element_cm-1": {"Co": 192, "Pt": 188, "Ru": 228, "O": 458}, "debye_temperature_of_the_mean_frequency_K": 715, "widest_gap_cm-1": 78, "branch_groups": [{"branches": 30, "range_cm-1": [0, 405], "kinetic_energy_percent": {"O": 45, "Co": 20, "Pt": 18, "Ru": 18}}, {"branches": 24, "range_cm-1": [483, 626], "kinetic_energy_percent": {"O": 94}}], "zero_point_energy_meV_per_atom": 69.3, "vibrational_free_energy_meV_per_atom": {"50 K": 69, "100 K": 68, "200 K": 60, "298 K": 45, "600 K": -36, "1000 K": -199}, "vibrational_entropy_J_per_K_mol_atoms": {"50 K": 1.0, "100 K": 4.1, "200 K": 11.3, "298 K": 18.0, "600 K": 32.8, "1000 K": 44.9}, "isochoric_heat_capacity_J_per_K_mol_atoms": {"50 K": 2.4, "100 K": 7.0, "200 K": 14.4, "298 K": 18.7, "600 K": 23.0, "1000 K": 24.2}, "isochoric_specific_heat_at_298_K_J_per_g_K": 0.373, "mean_on_site_force_constant_N_per_m": {"Co": 139, "Pt": 655, "Ru": 420, "O": 217}, "rms_displacement_along_one_axis_at_298_K_Å": {"Co": 0.071, "Pt": 0.058, "Ru": 0.062, "O": 0.077}, "rms_displacement_along_one_axis_at_0_K_Å": {"Co": 0.04, "Pt": 0.026, "Ru": 0.032, "O": 0.053}, "rms_displacement_by_axis_at_298_K_Å": {"Co": {"c": 0.078, "perpendicular to c": 0.067}, "Pt": {"c": 0.062, "perpendicular to c": 0.055}, "Ru": {"c": 0.065, "perpendicular to c": 0.06}, "O": {"c": 0.081, "perpendicular to c": 0.074}}}, "structure": {"cell": {"a": 5.077, "c": 8.609}, "sites": [["Co", "2b", 0, 0, 0], ["Pt", "2c", "1/3", "2/3", 0.25], ["Ru", "2d", "2/3", "1/3", 0.25], ["O", "12i", 0.006, 0.3506, 0.6274]], "relaxed_in": "r²SCAN+U (U = 2.3 eV on Co)", "starting_structure": "a calculated one from the Alexandria database"}, "ground_state": {"method": "r²SCAN+U", "program": "dft", "energy_above_hull_meV_per_atom": 88, "magnetic_order": "ferrimagnetic", "kind_of_order_is_decided_in_this_method": false}, "notes_on_the_results": {"notes": ["The zone's boundary is listed only where a wave doubles the cell. The softest mode there has 48% of its kinetic energy on Pt, 24% on Ru and 20% on O, and moves the atoms mostly perpendicular to c.", "It's calculated as a metal, without LO–TO splitting, so if the real crystal has a gap, the top of each band of modes may be too low.", "The remaining notes are on the crystal's structure and ground state.", "The magnetic order is undecided, since the lowest states are too close to rank with confidence.", "The crystal comes out as a metal with its U, which suits insulators: a U favours moments, and an order of charges or orbitals that would open a gap can be missed."]}, "run_times": {"this_property": ["r²SCAN+U single point, 48 runs (spin-polarised): from 21 s (18 atoms, 384 k-points) to 4.8 min (36 atoms, 192 k-points) on 16 vCPUs (AMD EPYC), summing to 2.5 h.", "phonopy, phonon spectrum and thermal properties from given force constants (18 atoms): 2 s on 4 vCPUs (AMD EPYC).", "phonopy, phonon density of states from given force constants (18 atoms): 2 s on 4 vCPUs (AMD EPYC).", "phonopy, phonon dispersion from given force constants (18 atoms): 2 s on 4 vCPUs (AMD EPYC).", "Together these used 40 vCPU-hours."]}}